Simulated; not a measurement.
{"formula": "AlSnSbO6", "space_group": "P-31c", "property": "dielectric response", "method": {"name": "r²SCAN perturbation theory, at 0 K", "program": "dft", "known_error": "In our tests against measurements, in r²SCAN, electronic permittivities of main-group and closed-shell compounds were typically 4% too high (65 crystals), and static ones under 20 were 4% off (85, mostly measured at room temperature)."}, "notes": ["The indices and the reflectance, at normal incidence, hold well below the gap and above the vibrations, and the polarisability is by Clausius and Mossotti's relation. A single permittivity is a mean over directions, and the single index and the reflectance follow from the mean electronic permittivity. The principal indices are listed lowest first, and the birefringence is their spread.", "Tensors have x along a and y in the plane of a and b, and a Born tensor is that of the atom at its site's listed position, with a row for each direction of the field.", "The listed frequencies are harmonic, at Γ and transverse, with each degenerate set given once. Stability away from Γ wasn't calculated.", "The values leave out spin–orbit coupling.", "The remaining notes are on the crystal's structure and ground state.", "The gap in r²SCAN is typically 20 to 30% too narrow, by our tests."], "values": {"static_permittivity": 11.2, "electronic_permittivity": 3.92, "ionic_permittivity": 7.27, "refractive_index": 1.98, "principal_refractive_indices": [1.945, 1.997, 1.997], "birefringence": 0.052, "reflectance_below_the_gap": 0.108, "electronic_polarisability_Å3_per_formula_unit": 11.3, "static_permittivity_tensor": [[10.7, 0, 0], [0, 10.7, 0], [0, 0, 12.3]], "electronic_permittivity_tensor": [[3.99, 0, 0], [0, 3.99, 0], [0, 0, 3.78]], "born_charges_e": [{"site": "Al", "mean": 3.07, "tensor": [[3.35, 0, 0], [0, 3.35, 0], [0, 0, 2.52]]}, {"site": "Sn", "mean": 4.56, "tensor": [[4.43, -0.48, 0], [0.48, 4.43, 0], [0, 0, 4.82]]}, {"site": "Sb", "mean": 4.7, "tensor": [[4.86, 0, 0], [0, 4.86, 0], [0, 0, 4.37]]}, {"site": "O", "mean": -2.05, "tensor": [[-2.18, 0.08, 0.39], [0.08, -2.03, -0.56], [0.46, -0.54, -1.95]]}], "infrared_active_frequencies_cm-1": [173, 203, 210, 238, 258, 352, 399, 443, 483, 543, 545, 618, 620, 717], "permittivity_that_each_adds": [0.06, 1.89, 0.02, 0.4, 0.42, 1.49, 0.02, 0.0, 0.11, 0.58, 1.79, 0.12, 0.32, 0.05], "other_optical_frequencies_cm-1": [154, 163, 232, 251, 319, 383, 426, 427, 445, 465, 481, 556, 564, 574, 609, 631, 679, 736, 737, 776], "highest_polar_longitudinal_frequency_cm-1": 785}, "structure": {"cell": {"a": 4.997, "c": 8.867}, "sites": [["Al", "2c", "1/3", "2/3", 0.25], ["Sn", "2b", 0, 0, 0], ["Sb", "2d", "2/3", "1/3", 0.25], ["O", "12i", 0.0113, 0.3521, 0.1323]], "relaxed_in": "r²SCAN", "starting_structure": "a calculated one from the Alexandria database"}, "ground_state": {"method": "r²SCAN", "program": "dft", "energy_above_hull_meV_per_atom": 42, "magnetic_order": "none"}, "notes_on_the_results": {"notes": ["Of the 7.27 that the ions add to the mean permittivity, 1.89 comes from the vibration at 203 cm⁻¹ (kinetic energy 56% O and 36% Sn), 1.79 from that at 545 cm⁻¹ (72% O and 25% Al) and 1.49 from that at 352 cm⁻¹ (80% O and 17% Sb). The polar vibrations' mean frequency, weighted by what each adds and taken over inverse squares, is 298 cm⁻¹.", "The lowest optical vibration's kinetic energy is 62% Sb, 28% O and 10% Al, and the highest one's 78% O and 13% Al.", "The structure's symmetry forbids piezoelectricity."]}, "run_times": {"this_property": ["r²SCAN DFPT Γ-point phonons, permittivity and Born charges with their ground state (18 atoms, 75 k-points, further k-points of its own for the field's response): 55 s on 16 vCPUs (Intel Xeon)."]}}